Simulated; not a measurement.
{"material": "amorphous La₀.₈Y₀.₂O₁.₂₉N₀.₁₄ on GaN", "family": "amorphous insulators on GaN and silicon carbide", "design": {"channel": "GaN", "host": "La", "guest": "Y", "share": 0.2, "nitrogen": 0.1}, "what": "one periodic stack of amorphous La₀.₈Y₀.₂O₁.₂₉N₀.₁₄ and GaN(0001), with two interfaces", "formula": "Ga120La32Y8H18N126O60", "method": "Quenched from the melt with the learned potential PET-MAD, and partly relaxed in r²SCAN with the channel's inner planes held. The barriers use this stack's line-up, HSE06 edges for the channel, and dielectric-dependent PBE0 edges for the vibrating glass. The channel is two mirrored halves, whose backs are capped with hydrogen and face each other across a gap.", "check_against_measurements": {"summary": "Barriers for holes were compared with 18 photoemission values from three groups, mostly of simple oxides on GaN. A change of insulator within one group's values was 0.63 eV off, against 1.03 eV for predicting no change, but among the metal oxides alone it was hardly better than predicting no change. Barriers for electrons failed the same check (1.6 eV off, no better than no change), and oxynitrides, the interface's own dipole and the other properties are unchecked.", "properties": {"barrier for holes": {"bar": "missed, with an error in a change of 0.63 eV, where 0.5 was allowed and predicting no change gives 1.03", "least_change_taken_as_resolved": "0.65 eV"}}, "failed": {"barrier for electrons": "an error in a change of 1.63 eV, against a bar of 0.50 and 1.60 for predicting no change"}}, "known_limit": "Against 12 measured cases on GaN and SiC, ten of this method's conduction edges were within about 0.8 eV, as often high as low. MgO's was about 3 eV too low, and that of an oxide of Al and Ti 1.5 eV too high. So a change in the barrier for electrons between insulators was no better than predicting none.", "caveats": ["By our own rule, a cell is partly crystallised if its cations' strongest Bragg peak is over half a perfect crystal's. Glassy ones have 0.15 to 0.4 of it, and some lie between.", "The hybrid's gaps of these glasses can miss those of real films by about 2 eV either way. Silica's is 9.9 eV against a measured 8.9 (Afanas'ev and Stesmans, 2000), and MgO's barriers on GaN are 2.3 eV for holes and 0.1 for electrons, against a measured 1.2 and 2.8 (Supardan and colleagues, 2019)."], "against_photoemission": "This very pair wasn't compared. In the check's La₂O₃ on GaN, the barrier for holes is 0.97 eV below one group's measured value. Nitrogen moves the valence edge, and this design may miss by another amount.", "quench_ps": 13.8, "partly_crystallised": false, "strongest_bragg_peak_of_the_cations": 0.396, "barriers_ev": {"electrons": 1.35, "holes": -0.671}, "r2scan_gap_at_one_k_point_ev": 1.371, "largest_force_left_ev_angstrom": 0.95, "structure_from_learned_potential": {"lattice_angstrom": [[9.567, 5.524, 0.0], [-9.567, 5.524, 0.0], [0.0, 0.0, 49.375]], "sites_fractional": [["Ga", 1.0, 0.4914, 0.5692], ["Ga", 0.159, 0.823, 0.5696], ["Ga", 0.9957, 0.9971, 0.57], ["Ga", 0.1776, 0.3376, 0.5684], ["Ga", 0.3451, 0.669, 0.5703], ["Ga", 0.3273, 0.1597, 0.5587], ["Ga", 0.5196, 0.4996, 0.568], ["Ga", 0.6738, 0.8302, 0.567], ["Ga", 0.5008, 0.0095, 0.5692], ["Ga", 0.6659, 0.3482, 0.5663], ["Ga", 0.8135, 0.643, 0.5682], ["Ga", 0.8262, 0.163, 0.5696], ["N", 0.1708, 0.6612, 0.5571], ["N", 0.326, 0.9911, 0.5551], ["N", 0.1617, 0.1626, 0.555], ["N", 0.3474, 0.5033, 0.5564], ["N", 0.5065, 0.8414, 0.5569], ["N", 0.4922, 0.3255, 0.5525], ["N", 0.6675, 0.6667, 0.5523], ["N", 0.8346, 0.002, 0.5552], ["N", 0.6661, 0.1759, 0.5558], ["N", 0.8427, 0.4984, 0.5532], ["N", 0.9898, 0.8232, 0.5579], ["N", 0.0029, 0.3268, 0.5565], ["Ga", 0.167, 0.6651, 0.5167], ["Ga", 0.3327, 0.9961, 0.5147], ["Ga", 0.1631, 0.1662, 0.5147], ["Ga", 0.3359, 0.5013, 0.5163], ["Ga", 0.5009, 0.834, 0.5165], ["Ga", 0.501, 0.3346, 0.5134], ["Ga", 0.6671, 0.6671, 0.5141], ["Ga", 0.8335, 0.0006, 0.5159], ["Ga", 0.6672, 0.168, 0.516], ["Ga", 0.8356, 0.5006, 0.5147], ["Ga", 0.998, 0.8316, 0.5169], ["Ga", 0.9997, 0.3324, 0.5164], ["N", 0.0, 0.5, 0.5027], ["N", 0.1667, 0.8333, 0.5027], ["N", 0.0, 0.0, 0.5027], ["N", 0.1667, 0.3333, 0.5027], ["N", 0.3333, 0.6667, 0.5027], ["N", 0.3333, 0.1667, 0.5027], ["N", 0.5, 0.5, 0.5027], ["N", 0.6667, 0.8333, 0.5027], ["N", 0.5, 0.0, 0.5027], ["N", 0.6667, 0.3333, 0.5027], ["N", 0.8333, 0.6667, 0.5027], ["N", 0.8333, 0.1667, 0.5027], ["Ga", 0.0, 0.5, 0.4631], ["Ga", 0.1667, 0.8333, 0.4631], ["Ga", 0.0, 0.0, 0.4631], ["Ga", 0.1667, 0.3333, 0.4631], ["Ga", 0.3333, 0.6667, 0.4631], ["Ga", 0.3333, 0.1667, 0.4631], ["Ga", 0.5, 0.5, 0.4631], ["Ga", 0.6667, 0.8333, 0.4631], ["Ga", 0.5, 0.0, 0.4631], ["Ga", 0.6667, 0.3333, 0.4631], ["Ga", 0.8333, 0.6667, 0.4631], ["Ga", 0.8333, 0.1667, 0.4631], ["N", 0.1667, 0.6667, 0.4501], ["N", 0.3333, 1.0, 0.4501], ["N", 0.1667, 0.1667, 0.4501], ["N", 0.3333, 0.5, 0.4501], ["N", 0.5, 0.8333, 0.4501], ["N", 0.5, 0.3333, 0.4501], ["N", 0.6667, 0.6667, 0.4501], ["N", 0.8333, 1.0, 0.4501], ["N", 0.6667, 0.1667, 0.4501], ["N", 0.8333, 0.5, 0.4501], ["N", 0.0, 0.8333, 0.4501], ["N", 1.0, 0.3333, 0.4501], ["Ga", 0.1667, 0.6667, 0.4105], ["Ga", 0.3333, 1.0, 0.4105], ["Ga", 0.1667, 0.1667, 0.4105], ["Ga", 0.3333, 0.5, 0.4105], ["Ga", 0.5, 0.8333, 0.4105], ["Ga", 0.5, 0.3333, 0.4105], ["Ga", 0.6667, 0.6667, 0.4105], ["Ga", 0.8333, 1.0, 0.4105], ["Ga", 0.6667, 0.1667, 0.4105], ["Ga", 0.8333, 0.5, 0.4105], ["Ga", 0.0, 0.8333, 0.4105], ["Ga", 1.0, 0.3333, 0.4105], ["N", 0.0, 0.5, 0.3975], ["N", 0.1667, 0.8333, 0.3975], ["N", 0.0, 0.0, 0.3975], ["N", 0.1667, 0.3333, 0.3975], ["N", 0.3333, 0.6667, 0.3975], ["N", 0.3333, 0.1667, 0.3975], ["N", 0.5, 0.5, 0.3975], ["N", 0.6667, 0.8333, 0.3975], ["N", 0.5, 0.0, 0.3975], ["N", 0.6667, 0.3333, 0.3975], ["N", 0.8333, 0.6667, 0.3975], ["N", 0.8333, 0.1667, 0.3975], ["Ga", 0.0, 0.5, 0.3579], ["Ga", 0.1667, 0.8333, 0.3579], ["Ga", 0.0, 0.0, 0.3579], ["Ga", 0.1667, 0.3333, 0.3579], ["Ga", 0.3333, 0.6667, 0.3579], ["Ga", 0.3333, 0.1667, 0.3579], ["Ga", 0.5, 0.5, 0.3579], ["Ga", 0.6667, 0.8333, 0.3579], ["Ga", 0.5, 0.0, 0.3579], ["Ga", 0.6667, 0.3333, 0.3579], ["Ga", 0.8333, 0.6667, 0.3579], ["Ga", 0.8333, 0.1667, 0.3579], ["N", 0.1667, 0.6667, 0.3449], ["N", 0.3333, 1.0, 0.3449], ["N", 0.1667, 0.1667, 0.3449], ["N", 0.3333, 0.5, 0.3449], ["N", 0.5, 0.8333, 0.3449], ["N", 0.5, 0.3333, 0.3449], ["N", 0.6667, 0.6667, 0.3449], ["N", 0.8333, 1.0, 0.3449], ["N", 0.6667, 0.1667, 0.3449], ["N", 0.8333, 0.5, 0.3449], ["N", 0.0, 0.8333, 0.3449], ["N", 1.0, 0.3333, 0.3449], ["H", 0.3333, 1.0, 0.3242], ["H", 0.1667, 0.1667, 0.3242], ["H", 0.3333, 0.5, 0.3242], ["H", 0.5, 0.8333, 0.3242], ["H", 0.6667, 0.6667, 0.3242], ["H", 0.6667, 0.1667, 0.3242], ["H", 0.8333, 0.5, 0.3242], ["H", 0.0, 0.8333, 0.3242], ["H", 1.0, 0.3333, 0.3242], ["Ga", 0.9986, 0.4976, 0.9966], ["Ga", 0.1697, 0.8355, 0.007], ["Ga", 0.0064, 0.0025, 0.0011], ["Ga", 0.172, 0.3349, 0.0076], ["Ga", 0.3329, 0.6673, 0.0009], ["Ga", 0.3386, 0.1723, 0.9992], ["Ga", 0.5089, 0.5037, 0.9949], ["Ga", 0.6711, 0.8354, 0.001], ["Ga", 0.4963, 0.0001, 0.0006], ["Ga", 0.6722, 0.333, 0.9966], ["Ga", 0.8382, 0.6686, 0.9987], ["Ga", 0.8327, 0.1642, 0.0089], ["N", 0.1627, 0.6631, 0.0129], ["N", 0.3319, 0.005, 0.0148], ["N", 0.1707, 0.1685, 0.0143], ["N", 0.3398, 0.5017, 0.0123], ["N", 0.502, 0.8329, 0.0134], ["N", 0.5083, 0.3383, 0.0112], ["N", 0.6709, 0.6681, 0.0121], ["N", 0.8385, 0.0002, 0.0145], ["N", 0.6673, 0.1675, 0.0136], ["N", 0.8363, 0.4997, 0.0115], ["N", 0.0017, 0.8345, 0.0139], ["N", 0.0025, 0.3343, 0.013], ["Ga", 0.1657, 0.6647, 0.0531], ["Ga", 0.3343, 0.0022, 0.0539], ["Ga", 0.1677, 0.165, 0.0538], ["Ga", 0.3379, 0.5026, 0.0529], ["Ga", 0.5008, 0.8338, 0.0527], ["Ga", 0.5021, 0.3353, 0.0512], ["Ga", 0.6668, 0.6657, 0.0518], ["Ga", 0.8335, 0.9975, 0.0542], ["Ga", 0.6641, 0.1676, 0.0535], ["Ga", 0.833, 0.4997, 0.0514], ["Ga", 0.9983, 0.8324, 0.0535], ["Ga", 0.0008, 0.3358, 0.0542], ["N", 0.0, 0.5, 0.0656], ["N", 0.1667, 0.8333, 0.0656], ["N", 0.0, 0.0, 0.0656], ["N", 0.1667, 0.3333, 0.0656], ["N", 0.3333, 0.6667, 0.0656], ["N", 0.3333, 0.1667, 0.0656], ["N", 0.5, 0.5, 0.0656], ["N", 0.6667, 0.8333, 0.0656], ["N", 0.5, 0.0, 0.0656], ["N", 0.6667, 0.3333, 0.0656], ["N", 0.8333, 0.6667, 0.0656], ["N", 0.8333, 0.1667, 0.0656], ["Ga", 0.0, 0.5, 0.1052], ["Ga", 0.1667, 0.8333, 0.1052], ["Ga", 0.0, 0.0, 0.1052], ["Ga", 0.1667, 0.3333, 0.1052], ["Ga", 0.3333, 0.6667, 0.1052], ["Ga", 0.3333, 0.1667, 0.1052], ["Ga", 0.5, 0.5, 0.1052], ["Ga", 0.6667, 0.8333, 0.1052], ["Ga", 0.5, 0.0, 0.1052], ["Ga", 0.6667, 0.3333, 0.1052], ["Ga", 0.8333, 0.6667, 0.1052], ["Ga", 0.8333, 0.1667, 0.1052], ["N", 0.1667, 0.6667, 0.1182], ["N", 0.3333, 1.0, 0.1182], ["N", 0.1667, 0.1667, 0.1182], ["N", 0.3333, 0.5, 0.1182], ["N", 0.5, 0.8333, 0.1182], ["N", 0.5, 0.3333, 0.1182], ["N", 0.6667, 0.6667, 0.1182], ["N", 0.8333, 1.0, 0.1182], ["N", 0.6667, 0.1667, 0.1182], ["N", 0.8333, 0.5, 0.1182], ["N", 0.0, 0.8333, 0.1182], ["N", 1.0, 0.3333, 0.1182], ["Ga", 0.1667, 0.6667, 0.1578], ["Ga", 0.3333, 1.0, 0.1578], ["Ga", 0.1667, 0.1667, 0.1578], ["Ga", 0.3333, 0.5, 0.1578], ["Ga", 0.5, 0.8333, 0.1578], ["Ga", 0.5, 0.3333, 0.1578], ["Ga", 0.6667, 0.6667, 0.1578], ["Ga", 0.8333, 1.0, 0.1578], ["Ga", 0.6667, 0.1667, 0.1578], ["Ga", 0.8333, 0.5, 0.1578], ["Ga", 0.0, 0.8333, 0.1578], ["Ga", 1.0, 0.3333, 0.1578], ["N", 0.0, 0.5, 0.1708], ["N", 0.1667, 0.8333, 0.1708], ["N", 0.0, 0.0, 0.1708], ["N", 0.1667, 0.3333, 0.1708], ["N", 0.3333, 0.6667, 0.1708], ["N", 0.3333, 0.1667, 0.1708], ["N", 0.5, 0.5, 0.1708], ["N", 0.6667, 0.8333, 0.1708], ["N", 0.5, 0.0, 0.1708], ["N", 0.6667, 0.3333, 0.1708], ["N", 0.8333, 0.6667, 0.1708], ["N", 0.8333, 0.1667, 0.1708], ["Ga", 0.0, 0.5, 0.2104], ["Ga", 0.1667, 0.8333, 0.2104], ["Ga", 0.0, 0.0, 0.2104], ["Ga", 0.1667, 0.3333, 0.2104], ["Ga", 0.3333, 0.6667, 0.2104], ["Ga", 0.3333, 0.1667, 0.2104], ["Ga", 0.5, 0.5, 0.2104], ["Ga", 0.6667, 0.8333, 0.2104], ["Ga", 0.5, 0.0, 0.2104], ["Ga", 0.6667, 0.3333, 0.2104], ["Ga", 0.8333, 0.6667, 0.2104], ["Ga", 0.8333, 0.1667, 0.2104], ["N", 0.1667, 0.6667, 0.2234], ["N", 0.3333, 1.0, 0.2234], ["N", 0.1667, 0.1667, 0.2234], ["N", 0.3333, 0.5, 0.2234], ["N", 0.5, 0.8333, 0.2234], ["N", 0.5, 0.3333, 0.2234], ["N", 0.6667, 0.6667, 0.2234], ["N", 0.8333, 1.0, 0.2234], ["N", 0.6667, 0.1667, 0.2234], ["N", 0.8333, 0.5, 0.2234], ["N", 0.0, 0.8333, 0.2234], ["N", 1.0, 0.3333, 0.2234], ["H", 0.3333, 1.0, 0.244], ["H", 0.1667, 0.1667, 0.244], ["H", 0.3333, 0.5, 0.244], ["H", 0.5, 0.8333, 0.244], ["H", 0.6667, 0.6667, 0.244], ["H", 0.6667, 0.1667, 0.244], ["H", 0.8333, 0.5, 0.244], ["H", 0.0, 0.8333, 0.244], ["H", 1.0, 0.3333, 0.244], ["O", 0.4926, 0.0379, 0.6057], ["O", 0.3161, 0.6655, 0.9646], ["O", 0.2414, 0.37, 0.9199], ["La", 0.5828, 0.8944, 0.6263], ["O", 0.4504, 0.0216, 0.8591], ["O", 0.0597, 0.0251, 0.7662], ["La", 0.5272, 0.8541, 0.8765], ["O", 0.869, 0.6939, 0.9622], ["O", 0.0775, 0.4137, 0.7239], ["La", 0.0583, 0.5339, 0.863], ["Y", 0.1578, 0.5651, 0.7592], ["La", 0.8149, 0.9319, 0.78], ["O", 0.168, 0.586, 0.6775], ["O", 0.6946, 0.3208, 0.9598], ["La", 0.1717, 0.6438, 0.631], ["O", 0.5009, 0.2667, 0.6496], ["O", 0.8672, 0.2648, 0.6624], ["O", 0.6016, 0.372, 0.9062], ["O", 0.6955, 0.8017, 0.6032], ["La", 0.8458, 0.5574, 0.8103], ["O", 0.6918, 0.781, 0.7453], ["O", 0.3091, 0.7138, 0.8504], ["O", 0.9389, 0.0731, 0.9173], ["O", 0.4507, 0.5743, 0.6695], ["O", 0.8597, 0.3725, 0.836], ["Y", 0.5024, 0.8462, 0.9466], ["La", 0.1196, 0.0743, 0.6883], ["O", 0.6071, 0.0229, 0.9149], ["La", 0.181, 0.5428, 0.929], ["O", 0.2095, 0.3453, 0.6052], ["O", 0.393, 0.6013, 0.7274], ["N", 0.758, 0.9033, 0.6611], ["O", 0.5297, 0.6397, 0.8622], ["O", 0.2581, 0.2678, 0.7224], ["Y", 0.2548, 0.4496, 0.6942], ["N", 0.8716, 0.3497, 0.8994], ["La", 0.9247, 0.4472, 0.6933], ["Y", 0.8446, 0.8545, 0.9393], ["La", 0.4763, 0.1568, 0.9346], ["La", 0.073, 0.9524, 0.817], ["O", 0.4217, 0.6985, 0.9125], ["O", 0.0532, 0.9674, 0.8643], ["O", 0.7106, 0.2447, 0.7092], ["O", 0.0864, 0.9122, 0.6564], ["O", 0.9941, 0.4607, 0.9603], ["N", 0.8573, 0.1584, 0.7683], ["Y", 0.163, 0.1569, 0.9343], ["La", 0.2508, 0.0057, 0.7508], ["O", 0.2341, 0.7808, 0.7412], ["O", 0.578, 0.9405, 0.7846], ["La", 0.8285, 0.5205, 0.9289], ["O", 0.3733, 0.8701, 0.6527], ["O", 0.0166, 0.0118, 0.9648], ["O", 0.0256, 0.7073, 0.8411], ["La", 0.7663, 0.7234, 0.86], ["Y", 0.4916, 0.7421, 0.7618], ["La", 0.4053, 0.42, 0.635], ["La", 0.3417, 0.8232, 0.6989], ["O", 0.1895, 0.3842, 0.7768], ["O", 0.0943, 0.6734, 0.904], ["O", 0.8416, 0.5222, 0.659], ["La", 0.0067, 0.2111, 0.6295], ["O", 0.0052, 0.0153, 0.6072], ["Y", 0.767, 0.0701, 0.6897], ["O", 0.3296, 0.2021, 0.9634], ["La", 0.8182, 0.1914, 0.9327], ["O", 0.8476, 0.7749, 0.8106], ["O", 0.272, 0.9765, 0.7964], ["O", 0.4745, 0.2088, 0.7514], ["N", 0.6623, 0.4868, 0.5945], ["O", 0.3164, 0.6802, 0.7922], ["La", 0.6283, 0.6969, 0.7018], ["O", 0.504, 0.5802, 0.7873], ["N", 0.2076, 0.2784, 0.6618], ["O", 0.3678, 0.6794, 0.6078], ["La", 0.981, 0.3005, 0.8057], ["O", 0.7564, 0.9353, 0.8651], ["La", 0.8759, 0.8128, 0.6328], ["La", 0.4306, 0.409, 0.7548], ["O", 0.9773, 0.4681, 0.6067], ["O", 0.9726, 0.4982, 0.7819], ["La", 0.651, 0.1282, 0.752], ["O", 0.1611, 0.8225, 0.6069], ["La", 0.7438, 0.3474, 0.6289], ["La", 0.513, 0.2647, 0.6985], ["O", 0.6956, 0.8756, 0.9641], ["O", 0.7928, 0.1431, 0.6066], ["La", 0.4921, 0.5154, 0.9133], ["O", 0.5271, 0.5315, 0.9586], ["O", 0.5814, 0.4795, 0.7168], ["O", 0.2529, 0.0539, 0.9119], ["O", 0.9661, 0.0887, 0.8213], ["La", 0.3935, 0.8918, 0.8158], ["La", 0.6685, 0.2914, 0.8675], ["La", 0.3608, 0.5471, 0.8259], ["O", 0.9424, 0.0898, 0.7098], ["La", 0.9712, 0.1224, 0.8684], ["O", 0.3167, 0.0302, 0.7018], ["La", 0.3103, 0.0194, 0.6339], ["La", 0.2011, 0.8893, 0.8804], ["N", 0.4651, 0.0014, 0.9647], ["Y", 0.0554, 0.2199, 0.7449], ["O", 0.1409, 0.3883, 0.8457], ["O", 0.6911, 0.4864, 0.8467], ["O", 0.5726, 0.9355, 0.7169], ["O", 0.7615, 0.6891, 0.9081]]}, "structure_after_r2scan": {"lattice_angstrom": [[9.567, 5.524, 0.0], [-9.567, 5.524, 0.0], [0.0, 0.0, 49.375]], "sites_fractional": [["Ga", 0.9964, 0.4898, 0.5695], ["Ga", 0.1569, 0.822, 0.5699], ["Ga", 0.9924, 0.9953, 0.5705], ["Ga", 0.1746, 0.336, 0.5686], ["Ga", 0.3408, 0.6667, 0.5705], ["Ga", 0.3261, 0.1591, 0.5596], ["Ga", 0.5191, 0.4998, 0.5684], ["Ga", 0.6703, 0.8292, 0.5673], ["Ga", 0.4979, 0.0094, 0.5697], ["Ga", 0.6644, 0.348, 0.5661], ["Ga", 0.8118, 0.6425, 0.5683], ["Ga", 0.8226, 0.1609, 0.5692], ["N", 0.1677, 0.6596, 0.5569], ["N", 0.3237, 0.9902, 0.5549], ["N", 0.16, 0.1612, 0.5552], ["N", 0.3452, 0.502, 0.5565], ["N", 0.503, 0.8404, 0.557], ["N", 0.49, 0.3248, 0.5525], ["N", 0.666, 0.6668, 0.5523], ["N", 0.8317, 0.0001, 0.5551], ["N", 0.663, 0.1748, 0.5556], ["N", 0.8408, 0.498, 0.553], ["N", 0.9883, 0.8229, 0.5577], ["N", 0.0003, 0.3258, 0.5563], ["Ga", 0.1666, 0.6649, 0.517], ["Ga", 0.3324, 0.9961, 0.5151], ["Ga", 0.1629, 0.1661, 0.5152], ["Ga", 0.336, 0.5013, 0.5167], ["Ga", 0.5004, 0.8341, 0.5169], ["Ga", 0.5004, 0.3343, 0.5137], ["Ga", 0.667, 0.6673, 0.5144], ["Ga", 0.8332, 0.0002, 0.5161], ["Ga", 0.6666, 0.1678, 0.5162], ["Ga", 0.8357, 0.5008, 0.5148], ["Ga", 0.9974, 0.8315, 0.5173], ["Ga", 0.9993, 0.3323, 0.5167], ["N", 0.0, 0.5, 0.5027], ["N", 0.1667, 0.8333, 0.5027], ["N", 0.0, 0.0, 0.5027], ["N", 0.1667, 0.3333, 0.5027], ["N", 0.3333, 0.6667, 0.5027], ["N", 0.3333, 0.1667, 0.5027], ["N", 0.5, 0.5, 0.5027], ["N", 0.6667, 0.8333, 0.5027], ["N", 0.5, 0.0, 0.5027], ["N", 0.6667, 0.3333, 0.5027], ["N", 0.8333, 0.6667, 0.5027], ["N", 0.8333, 0.1667, 0.5027], ["Ga", 0.0, 0.5, 0.4631], ["Ga", 0.1667, 0.8333, 0.4631], ["Ga", 0.0, 0.0, 0.4631], ["Ga", 0.1667, 0.3333, 0.4631], ["Ga", 0.3333, 0.6667, 0.4631], ["Ga", 0.3333, 0.1667, 0.4631], ["Ga", 0.5, 0.5, 0.4631], ["Ga", 0.6667, 0.8333, 0.4631], ["Ga", 0.5, 0.0, 0.4631], ["Ga", 0.6667, 0.3333, 0.4631], ["Ga", 0.8333, 0.6667, 0.4631], ["Ga", 0.8333, 0.1667, 0.4631], ["N", 0.1667, 0.6667, 0.4501], ["N", 0.3333, 1.0, 0.4501], ["N", 0.1667, 0.1667, 0.4501], ["N", 0.3333, 0.5, 0.4501], ["N", 0.5, 0.8333, 0.4501], ["N", 0.5, 0.3333, 0.4501], ["N", 0.6667, 0.6667, 0.4501], ["N", 0.8333, 1.0, 0.4501], ["N", 0.6667, 0.1667, 0.4501], ["N", 0.8333, 0.5, 0.4501], ["N", 0.0, 0.8333, 0.4501], ["N", 1.0, 0.3333, 0.4501], ["Ga", 0.1667, 0.6667, 0.4105], ["Ga", 0.3333, 1.0, 0.4105], ["Ga", 0.1667, 0.1667, 0.4105], ["Ga", 0.3333, 0.5, 0.4105], ["Ga", 0.5, 0.8333, 0.4105], ["Ga", 0.5, 0.3333, 0.4105], ["Ga", 0.6667, 0.6667, 0.4105], ["Ga", 0.8333, 1.0, 0.4105], ["Ga", 0.6667, 0.1667, 0.4105], ["Ga", 0.8333, 0.5, 0.4105], ["Ga", 0.0, 0.8333, 0.4105], ["Ga", 1.0, 0.3333, 0.4105], ["N", 0.0, 0.5, 0.3975], ["N", 0.1667, 0.8333, 0.3975], ["N", 0.0, 0.0, 0.3975], ["N", 0.1667, 0.3333, 0.3975], ["N", 0.3333, 0.6667, 0.3975], ["N", 0.3333, 0.1667, 0.3975], ["N", 0.5, 0.5, 0.3975], ["N", 0.6667, 0.8333, 0.3975], ["N", 0.5, 0.0, 0.3975], ["N", 0.6667, 0.3333, 0.3975], ["N", 0.8333, 0.6667, 0.3975], ["N", 0.8333, 0.1667, 0.3975], ["Ga", 0.0, 0.5, 0.3579], ["Ga", 0.1667, 0.8333, 0.3579], ["Ga", 0.0, 0.0, 0.3579], ["Ga", 0.1667, 0.3333, 0.3579], ["Ga", 0.3333, 0.6667, 0.3579], ["Ga", 0.3333, 0.1667, 0.3579], ["Ga", 0.5, 0.5, 0.3579], ["Ga", 0.6667, 0.8333, 0.3579], ["Ga", 0.5, 0.0, 0.3579], ["Ga", 0.6667, 0.3333, 0.3579], ["Ga", 0.8333, 0.6667, 0.3579], ["Ga", 0.8333, 0.1667, 0.3579], ["N", 0.1667, 0.6667, 0.3449], ["N", 0.3333, 1.0, 0.3449], ["N", 0.1667, 0.1667, 0.3449], ["N", 0.3333, 0.5, 0.3449], ["N", 0.5, 0.8333, 0.3449], ["N", 0.5, 0.3333, 0.3449], ["N", 0.6667, 0.6667, 0.3449], ["N", 0.8333, 1.0, 0.3449], ["N", 0.6667, 0.1667, 0.3449], ["N", 0.8333, 0.5, 0.3449], ["N", 0.0, 0.8333, 0.3449], ["N", 1.0, 0.3333, 0.3449], ["H", 0.3333, 1.0, 0.3242], ["H", 0.1667, 0.1667, 0.3242], ["H", 0.3333, 0.5, 0.3242], ["H", 0.5, 0.8333, 0.3242], ["H", 0.6667, 0.6667, 0.3242], ["H", 0.6667, 0.1667, 0.3242], ["H", 0.8333, 0.5, 0.3242], ["H", 0.0, 0.8333, 0.3242], ["H", 1.0, 0.3333, 0.3242], ["Ga", 0.002, 0.5046, 0.9965], ["Ga", 0.2011, 0.8557, 0.9976], ["Ga", 0.0098, 0.0034, 0.0011], ["Ga", 0.174, 0.3383, 0.0071], ["Ga", 0.3313, 0.6645, 0.0011], ["Ga", 0.3385, 0.1794, 0.9999], ["Ga", 0.5137, 0.5095, 0.9948], ["Ga", 0.6717, 0.8397, 0.0009], ["Ga", 0.488, 0.0021, 0.0004], ["Ga", 0.6727, 0.337, 0.9968], ["Ga", 0.8477, 0.6778, 0.9983], ["Ga", 0.8352, 0.166, 0.0075], ["N", 0.167, 0.6714, 0.012], ["N", 0.3387, 0.0198, 0.0167], ["N", 0.1702, 0.1719, 0.0147], ["N", 0.343, 0.5031, 0.013], ["N", 0.5011, 0.8358, 0.0129], ["N", 0.5108, 0.344, 0.0115], ["N", 0.6771, 0.675, 0.0121], ["N", 0.8407, 0.0026, 0.0146], ["N", 0.6669, 0.1664, 0.0123], ["N", 0.8375, 0.5034, 0.0114], ["N", 0.0187, 0.8407, 0.0119], ["N", 0.0039, 0.3383, 0.0128], ["Ga", 0.1657, 0.6681, 0.0517], ["Ga", 0.3323, 0.0014, 0.0541], ["Ga", 0.1677, 0.1653, 0.0537], ["Ga", 0.338, 0.5027, 0.0529], ["Ga", 0.5004, 0.834, 0.0523], ["Ga", 0.5018, 0.3355, 0.0511], ["Ga", 0.6678, 0.6665, 0.0515], ["Ga", 0.8339, 0.998, 0.0538], ["Ga", 0.6634, 0.1668, 0.0527], ["Ga", 0.8334, 0.5007, 0.0512], ["Ga", 0.0031, 0.8331, 0.0515], ["Ga", 0.001, 0.3362, 0.0538], ["N", 0.0, 0.5, 0.0656], ["N", 0.1667, 0.8333, 0.0656], ["N", 0.0, 0.0, 0.0656], ["N", 0.1667, 0.3333, 0.0656], ["N", 0.3333, 0.6667, 0.0656], ["N", 0.3333, 0.1667, 0.0656], ["N", 0.5, 0.5, 0.0656], ["N", 0.6667, 0.8333, 0.0656], ["N", 0.5, 0.0, 0.0656], ["N", 0.6667, 0.3333, 0.0656], ["N", 0.8333, 0.6667, 0.0656], ["N", 0.8333, 0.1667, 0.0656], ["Ga", 0.0, 0.5, 0.1052], ["Ga", 0.1667, 0.8333, 0.1052], ["Ga", 0.0, 0.0, 0.1052], ["Ga", 0.1667, 0.3333, 0.1052], ["Ga", 0.3333, 0.6667, 0.1052], ["Ga", 0.3333, 0.1667, 0.1052], ["Ga", 0.5, 0.5, 0.1052], ["Ga", 0.6667, 0.8333, 0.1052], ["Ga", 0.5, 0.0, 0.1052], ["Ga", 0.6667, 0.3333, 0.1052], ["Ga", 0.8333, 0.6667, 0.1052], ["Ga", 0.8333, 0.1667, 0.1052], ["N", 0.1667, 0.6667, 0.1182], ["N", 0.3333, 1.0, 0.1182], ["N", 0.1667, 0.1667, 0.1182], ["N", 0.3333, 0.5, 0.1182], ["N", 0.5, 0.8333, 0.1182], ["N", 0.5, 0.3333, 0.1182], ["N", 0.6667, 0.6667, 0.1182], ["N", 0.8333, 1.0, 0.1182], ["N", 0.6667, 0.1667, 0.1182], ["N", 0.8333, 0.5, 0.1182], ["N", 0.0, 0.8333, 0.1182], ["N", 1.0, 0.3333, 0.1182], ["Ga", 0.1667, 0.6667, 0.1578], ["Ga", 0.3333, 1.0, 0.1578], ["Ga", 0.1667, 0.1667, 0.1578], ["Ga", 0.3333, 0.5, 0.1578], ["Ga", 0.5, 0.8333, 0.1578], ["Ga", 0.5, 0.3333, 0.1578], ["Ga", 0.6667, 0.6667, 0.1578], ["Ga", 0.8333, 1.0, 0.1578], ["Ga", 0.6667, 0.1667, 0.1578], ["Ga", 0.8333, 0.5, 0.1578], ["Ga", 0.0, 0.8333, 0.1578], ["Ga", 1.0, 0.3333, 0.1578], ["N", 0.0, 0.5, 0.1708], ["N", 0.1667, 0.8333, 0.1708], ["N", 0.0, 0.0, 0.1708], ["N", 0.1667, 0.3333, 0.1708], ["N", 0.3333, 0.6667, 0.1708], ["N", 0.3333, 0.1667, 0.1708], ["N", 0.5, 0.5, 0.1708], ["N", 0.6667, 0.8333, 0.1708], ["N", 0.5, 0.0, 0.1708], ["N", 0.6667, 0.3333, 0.1708], ["N", 0.8333, 0.6667, 0.1708], ["N", 0.8333, 0.1667, 0.1708], ["Ga", 0.0, 0.5, 0.2104], ["Ga", 0.1667, 0.8333, 0.2104], ["Ga", 0.0, 0.0, 0.2104], ["Ga", 0.1667, 0.3333, 0.2104], ["Ga", 0.3333, 0.6667, 0.2104], ["Ga", 0.3333, 0.1667, 0.2104], ["Ga", 0.5, 0.5, 0.2104], ["Ga", 0.6667, 0.8333, 0.2104], ["Ga", 0.5, 0.0, 0.2104], ["Ga", 0.6667, 0.3333, 0.2104], ["Ga", 0.8333, 0.6667, 0.2104], ["Ga", 0.8333, 0.1667, 0.2104], ["N", 0.1667, 0.6667, 0.2234], ["N", 0.3333, 1.0, 0.2234], ["N", 0.1667, 0.1667, 0.2234], ["N", 0.3333, 0.5, 0.2234], ["N", 0.5, 0.8333, 0.2234], ["N", 0.5, 0.3333, 0.2234], ["N", 0.6667, 0.6667, 0.2234], ["N", 0.8333, 1.0, 0.2234], ["N", 0.6667, 0.1667, 0.2234], ["N", 0.8333, 0.5, 0.2234], ["N", 0.0, 0.8333, 0.2234], ["N", 1.0, 0.3333, 0.2234], ["H", 0.3333, 1.0, 0.244], ["H", 0.1667, 0.1667, 0.244], ["H", 0.3333, 0.5, 0.244], ["H", 0.5, 0.8333, 0.244], ["H", 0.6667, 0.6667, 0.244], ["H", 0.6667, 0.1667, 0.244], ["H", 0.8333, 0.5, 0.244], ["H", 0.0, 0.8333, 0.244], ["H", 1.0, 0.3333, 0.244], ["O", 0.4838, 0.0397, 0.6058], ["O", 0.3088, 0.6429, 0.965], ["O", 0.2303, 0.3796, 0.9199], ["La", 0.5666, 0.886, 0.627], ["O", 0.3948, 0.9874, 0.8601], ["O", 0.028, 0.0167, 0.7678], ["La", 0.499, 0.8535, 0.8772], ["O", 0.8679, 0.7016, 0.9617], ["O", 0.0508, 0.4022, 0.7235], ["La", 0.0432, 0.5355, 0.8621], ["Y", 0.1394, 0.5617, 0.757], ["La", 0.7834, 0.931, 0.7841], ["O", 0.1465, 0.5814, 0.6785], ["O", 0.6777, 0.3085, 0.9602], ["La", 0.1621, 0.6396, 0.6318], ["O", 0.482, 0.2648, 0.6491], ["O", 0.8492, 0.2645, 0.6615], ["O", 0.5847, 0.3693, 0.9069], ["O", 0.6811, 0.7942, 0.6033], ["La", 0.8502, 0.5771, 0.8097], ["O", 0.6656, 0.7734, 0.7485], ["O", 0.2913, 0.6882, 0.8524], ["O", 0.9292, 0.0783, 0.918], ["O", 0.4259, 0.5835, 0.6707], ["O", 0.8456, 0.3753, 0.8347], ["Y", 0.4827, 0.8404, 0.9485], ["La", 0.1019, 0.0738, 0.6875], ["O", 0.5809, 0.0273, 0.9205], ["La", 0.1672, 0.5466, 0.9285], ["O", 0.2009, 0.3423, 0.6052], ["O", 0.3544, 0.6108, 0.7301], ["N", 0.7404, 0.9009, 0.6603], ["O", 0.515, 0.6326, 0.8662], ["O", 0.2269, 0.2483, 0.7239], ["Y", 0.2361, 0.4472, 0.6961], ["N", 0.8565, 0.3429, 0.8982], ["La", 0.9039, 0.442, 0.6936], ["Y", 0.8363, 0.8632, 0.94], ["La", 0.4597, 0.155, 0.9354], ["La", 0.0649, 0.972, 0.8165], ["O", 0.4052, 0.7048, 0.914], ["O", 0.0214, 0.964, 0.865], ["O", 0.6877, 0.2359, 0.7091], ["O", 0.07, 0.9087, 0.6563], ["O", 0.9829, 0.4602, 0.9603], ["N", 0.8245, 0.15, 0.7684], ["Y", 0.1532, 0.1677, 0.9346], ["La", 0.2184, 0.999, 0.7493], ["O", 0.1976, 0.7769, 0.7411], ["O", 0.5367, 0.9143, 0.7863], ["La", 0.815, 0.5277, 0.9284], ["O", 0.357, 0.8609, 0.6528], ["O", 0.0091, 0.0209, 0.9651], ["O", 0.0643, 0.7386, 0.8347], ["La", 0.7584, 0.7448, 0.8615], ["Y", 0.4667, 0.7111, 0.7677], ["La", 0.3885, 0.4231, 0.6369], ["La", 0.3195, 0.8125, 0.6996], ["O", 0.1643, 0.3697, 0.7749], ["O", 0.0622, 0.6665, 0.9034], ["O", 0.8202, 0.5218, 0.659], ["La", 0.9921, 0.2094, 0.629], ["O", 0.995, 0.0122, 0.6074], ["Y", 0.7489, 0.0707, 0.6886], ["O", 0.3215, 0.2098, 0.9642], ["La", 0.8111, 0.1994, 0.9332], ["O", 0.8391, 0.7839, 0.8135], ["O", 0.2597, 0.9948, 0.7945], ["O", 0.4527, 0.2021, 0.7498], ["N", 0.6611, 0.4868, 0.5939], ["O", 0.2793, 0.6488, 0.7943], ["La", 0.6012, 0.7087, 0.7041], ["O", 0.4809, 0.5527, 0.7926], ["N", 0.1916, 0.2824, 0.6627], ["O", 0.3571, 0.6709, 0.6078], ["La", 0.9637, 0.3046, 0.8038], ["O", 0.7271, 0.9466, 0.8658], ["La", 0.8574, 0.8057, 0.6344], ["La", 0.3984, 0.3852, 0.7567], ["O", 0.9688, 0.4643, 0.6066], ["O", 0.9542, 0.5011, 0.7804], ["La", 0.6133, 0.1019, 0.7514], ["O", 0.1553, 0.8189, 0.6068], ["La", 0.7264, 0.3463, 0.6296], ["La", 0.4924, 0.262, 0.6992], ["O", 0.6864, 0.8867, 0.9644], ["O", 0.7832, 0.1369, 0.6056], ["La", 0.4843, 0.5233, 0.9132], ["O", 0.5353, 0.5406, 0.9589], ["O", 0.5311, 0.4736, 0.7174], ["O", 0.2465, 0.072, 0.912], ["O", 0.942, 0.094, 0.8217], ["La", 0.3261, 0.8544, 0.8155], ["La", 0.6656, 0.3053, 0.8674], ["La", 0.3409, 0.5292, 0.8304], ["O", 0.9196, 0.0812, 0.7088], ["La", 0.9497, 0.1345, 0.8683], ["O", 0.3004, 0.0275, 0.7], ["La", 0.2979, 0.0153, 0.6354], ["La", 0.1735, 0.8941, 0.8814], ["N", 0.3811, 0.9513, 0.9678], ["Y", 0.0221, 0.204, 0.7447], ["O", 0.1136, 0.3756, 0.8479], ["O", 0.7298, 0.5216, 0.8526], ["O", 0.557, 0.9242, 0.7132], ["O", 0.7498, 0.6956, 0.9097]]}, "definitions": "The barrier for holes is the channel's valence edge less the insulator's, and that for electrons is the insulator's conduction edge less the channel's. By our own rule, the glass's valence edge passes over one filled level for every 20 anions, which in oxides usually puts it 0.2 to 0.7 eV under the highest, and with nitrogen can put it further. Its conduction edge passes over up to as many empty levels that are spread over fewer than ten atoms.", "run_times": ["r²SCAN and HSE06 on the channel's crystal (4 atoms): 11 s on 16 vCPUs (Intel Xeon).", "melt, quench and vibrations of the glass with PET-MAD, 6 runs (97 atoms): 1,640 to 1,784 s each on 4 vCPUs (AMD EPYC).", "r²SCAN relaxation of the glass in the DFT code, 6 runs (97 atoms): 188 to 955 s each on 16 vCPUs (AMD EPYC, Intel Xeon).", "levels of the glass in the DFT code, once with HSE06 and twice with dielectric-dependent PBE0, 6 runs (97 atoms): 416 to 800 s each on 16 vCPUs (AMD EPYC, Intel Xeon).", "melt and quench of the insulator on the channel with PET-MAD, 10 runs (274 atoms): 851 to 2,939 s each on 16 vCPUs (AMD EPYC, Intel Xeon).", "r²SCAN relaxation of the stack in the DFT code, 10 runs (364 atoms): 649 to 2,013 s each on 16 vCPUs (AMD EPYC, Intel Xeon)."]}